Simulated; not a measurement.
{"formula": "Cs2Zn3PuF12", "space_group": "C2/m", "property": "Bader charges", "method": {"name": "r²SCAN+U (U = 1 eV on Pu), with Bader's analysis of the density", "program": "our DFT code", "known_error": "In our tests on over 100 crystals, our DFT code's and VASP's mean charges of an element differed by 0.01 e in the median, and by about 0.3 e at most, in perchlorates, where our DFT code's match a calculation with all the electrons."}, "notes": ["A Bader charge is not an oxidation state: in a salt it's usually smaller, and in an alloy it also counts how the atoms share the space.", "Our own script averages the atoms' charges, and gives any maximum of the density on a bond between two like atoms of a non-metal or metalloid to those atoms.", "The values leave out spin–orbit coupling.", "The remaining notes are on the crystal's structure and ground state.", "An order of f orbitals can distort a crystal far more here than it really does.", "r²SCAN+U can choose the wrong magnetic order, or give one to a crystal that really has none."], "caution": "The crystal's structure or ground state is in some doubt; see the notes after the results.", "structure": {"cell": {"a": 12.981, "b": 7.471, "c": 7.662, "beta": 123.69}, "sites": [["Cs", "4i", 0.3902, 0, 0.6977], ["Zn", "2a", 0, 0, 0], ["Zn", "4e", 0.25, 0.25, 0], ["Pu", "2c", 0, 0, 0.5], ["F", "4i", 0.0918, 0, 0.3331], ["F", "4i", 0.3062, 0, 0.0344], ["F", "8j", 0.1037, 0.1947, 0.0048], ["F", "8j", 0.1368, 0.2091, 0.6658]], "relaxed_in": "r²SCAN+U (U = 1 eV on Pu)", "starting_structure": "a calculated one from the Alexandria database"}, "values": {"mean_charges_e": {"Cs": 0.94, "Zn": 1.52, "Pu": 2.75, "F": -0.77}, "mean_basin_volumes_Å3": {"Cs": 37.7, "Zn": 8.6, "Pu": 16.4, "F": 15.4}}, "ground_state": {"method": "r²SCAN+U", "program": "our DFT code", "energy_above_hull_meV_per_atom": 36, "magnetic_order": "ferromagnetic", "kind_of_order_is_decided_in_this_method": false}, "notes_on_the_results": {"notes": ["The basins leave out 2% of the cell, where the density is under 0.001 electrons per bohr³.", "The remaining notes are on the crystal's structure and ground state.", "The crystal's relaxation began in space group R-3m with 18 atoms in the primitive cell, and didn't keep that symmetry.", "The ground state's moments on plutonium are the spins alone, without the orbital moments that spin–orbit coupling brings. The real moments on plutonium, and their order, may be quite different, or they may vanish.", "The magnetic order is undecided, since the lowest states are too close to rank with confidence. The spins lie 7.5 Å or more apart and hardly couple, so they would be paramagnetic at all but the lowest temperatures."]}, "run_times": {"this_property": ["Our DFT code, r²SCAN+U single point with Bader charges (18 atoms, 128 k-points, spin-polarised): 49 s on 16 vCPUs (Intel Xeon)."]}}